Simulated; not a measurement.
{"formula": "WMoC2", "space_group": "Imm2", "property": "optical response and colour of a metal", "method": {"name": "r²SCAN", "program": "dft", "known_error": "In our tests on 21 metals, its reflectance near 633 nm missed the measured one by 4 percentage points in the median, but by 19 to 28 in copper, TiN and AuAl₂, and in an earlier test by 38 in VN."}, "notes": ["The spectrum is that of independent particles, without local fields or spin–orbit coupling. The free electrons' damping isn't calculated, but taken as 0.1 eV. The transitions between bands are smeared by 0.1 eV, and their lifetimes, which would smooth peaks and dips, are left out.", "A reflectance is a flat surface's at normal incidence, and the colour is that of its mirror reflection in daylight. They and ε are means over polarisations. The film is free-standing and has that mean ε, and the sunlight is AM1.5G. The sphere is far smaller than the wavelength, and a value for a range is a mean over photon energy. The dip is the lowest clear local minimum from 390 to 750 nm, and its place is only rough.", "The lowest plasmon is taken as the first energy at which ε₁ rises through zero with an ε₂ under 2, or under 5 if that zero is sharp."], "structure": {"cell": {"a": 2.868, "b": 2.872, "c": 10.082}, "sites": [["W", "2a", 0, 0, 0], ["Mo", "2b", 0, 0.5, 0.2504], ["C", "2a", 0, 0, 0.5818], ["C", "2b", 0, 0.5, 0.8336]], "relaxed_in": "r²SCAN", "starting_structure": "a calculated one from the Alexandria database"}, "values": {"unscreened_plasma_energy_of_free_electrons_eV": 1.66, "least_unscreened_plasma_energy_over_polarisations_eV": 1.08, "polarisation_of_plasmon_and_onset": "along b", "lowest_plasmon_eV": null, "interband_onset_eV": null, "reflectance_percent": {"450 nm": 49, "550 nm": 47, "633 nm": 50, "650 nm": 50}, "permittivity_at_633_nm": {"ε1": 14, "ε2": 20}, "dip_in_reflectance": {"wavelength_nm": 520, "reflectance_percent": 47}, "interband_ε2": {"0.5 eV": 25, "0.75 eV": 20, "1 eV": 18, "1.25 eV": 17, "1.5 eV": 23, "2 eV": 19, "3 eV": 21, "5 eV": 13}, "colour_CIELAB": {"L*": 75, "a*": 2, "b*": -1, "C*": 2}, "sunlight_absorbed_by_an_opaque_piece_percent": 50, "daylight_through_a_10_nm_film_percent": 23, "width_of_hyperbolic_range_eV": 0.0, "absorption_of_a_small_sphere_in_water_um2_per_um3": {"400 to 700 nm": 7.4, "700 to 1350 nm": 2.6}, "mean_interband_ε2_from_800_to_2500_nm": 20}, "ground_state": {"method": "r²SCAN", "program": "dft", "energy_above_hull_meV_per_atom": 17, "magnetic_order": "none"}, "notes_on_the_results": {"notes": ["The free electrons' plasma energy is 1.66 eV (1.9 along a, 1.9 along b and 1.1 along c). The plasmon is given for light polarised along b, where the crystal conducts best. That polarisation's ε₁ first rises through zero at 0.22 eV, but with an ε₂ of 81 that is too damped to count as a plasmon. That polarisation has no plasmon up to 24 eV.", "Up to 8 eV, the mean ε₂ of the transitions between bands has local peaks of 24 at 1.6 eV and 22 at 4.1 eV. For light polarised along b, the ε₂ of the transitions between bands is already over 1 at 0.3 eV, the lowest energy that is looked at, so no onset is given.", "At 633 nm, depending on the polarisation, it reflects 51% along a, 50% along b and 48% along c, a contrast of 3 points.", "The absorption of a small sphere of it in water has no strong, clear peak between 0.5 and 5 eV, but rises to 36 μm² per μm³ by 5 eV. The sphere's plasmon needs ε₁ near −3.5 and a small ε₂.", "From 4.19 eV to 4.68 eV, ε₁ is negative for one polarisation and positive for another, and that is the widest of several such stretches. But to count as hyperbolic it has to be larger in size than ε₂ in both, and no such range is 0.05 eV wide. Within that stretch it comes nearest at 4.28 eV, where ε is 2.4 + 20i along a, −2.6 + 20i along b and 1.6 + 20i along c.", "The remaining notes are on the crystal's structure and ground state.", "Another structure of this formula, one from the Materials Project in space group Pmm2, lies 16 meV per atom below the crystal."]}, "run_times": {"this_property": ["r²SCAN single point with independent-particle optics (4 atoms, 1,728 k-points, 44 bands, k·p interpolation between the k-points): 97 s on 4 vCPUs (Intel Xeon)."]}}